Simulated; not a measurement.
{"formula": "V4SiC2P", "space_group": "P-6m2", "property": "relaxed structure and formation energy", "method": {"name": "r²SCAN", "program": "dft", "known_error": "On alloys and other crystals with few anions or none in our tests, it missed measured formation enthalpies by 0.05 eV per atom and volumes by 1.5% on average. Its competing phases and elements may have used any of our builds. Put on one zero, their energies agreed within 0.13 meV per atom in nine of ten, but about one magnetic run in fifty ended in another state."}, "notes": ["A learned potential took the relaxation's first steps, and DFT finished it. No distortion of lower symmetry was looked for, except any that an order of spins or orbitals brings, so the crystal may be unstable against one.", "The hull is built from a list of measured and predicted phases of these elements, in the same method. Most of those were relaxed by a learned potential and then loosely by DFT, which in a few left the potential's cell as it was.", "In our tests the cohesive energies of 22 transition metals missed by 0.4 eV per atom on average, and a compound carries its elements' errors in proportion.", "The states at the Fermi level are averaged over about 0.1 eV.", "A label such as V1 counts that element's sites, in the structure's order.", "Our list of phases has no other structure of this formula, so none was compared."], "values": {"formation_energy_eV_per_atom": -0.674, "energy_above_hull_meV_per_atom": 32, "cohesive_energy_eV_per_atom": 5.92, "band_gap_eV": 0.0, "states_at_fermi_level_per_eV_per_atom": 0.56, "unenhanced_sommerfeld_coefficient_mJ_per_K2_per_mol_of_atoms": 1.31, "density_g_per_cm3": 5.35, "volume_Å3_per_atom": 11.13, "magnetic_order": "none", "dimensions_of_bonding": 3, "is_polar": false, "nearest_neighbours_Å": {"V–C": 2.04, "V–P": 2.4, "V–Si": 2.53}, "neighbours": {"V1": "3 C at 2.06 Å, 3 P at 2.40 Å and 10 V (3 at 2.78, 6 at 3.01 and 1 at 3.30 Å) [VC₃P₃ octahedron, angles 78 to 94°]", "V2": "3 C at 2.04 Å, 3 Si at 2.53 Å and 9 V (3 at 2.78 and 6 at 3.01 Å)", "Si": "6 V at 2.53 Å [distorted trigonal prism]", "C": "6 V (3 at 2.04 and 3 at 2.06 Å)", "P": "6 V at 2.40 Å"}, "shortest_distances_of_other_pairs_Å": {"Si–Si": 3.01}, "lowest_mixture_of_other_formulas": [{"formula": "V4CP2", "space_group": "P-62m", "share_of_atoms": 0.438, "formation_energy_eV_per_atom": -0.853, "structure_is_from": "the Materials Project"}, {"formula": "V6C5", "space_group": "P3_112", "share_of_atoms": 0.258, "formation_energy_eV_per_atom": -0.662, "structure_is_from": "the Materials Project"}, {"formula": "V10Si6C", "space_group": "P-31m", "share_of_atoms": 0.186, "formation_energy_eV_per_atom": -0.683, "structure_is_by_analogy": true}, {"formula": "SiC", "space_group": "P6_3mc", "share_of_atoms": 0.119, "formation_energy_eV_per_atom": -0.3, "structure_is_from": "the Materials Project"}], "energy_above_that_mixture_meV_per_atom": 32}, "structure": {"cell": {"a": 3.013, "c": 11.328}, "sites": [["V", "2g", 0, 0, 0.3545], ["V", "2h", "1/3", "2/3", 0.1628], ["Si", "1a", 0, 0, 0], ["C", "2i", "2/3", "1/3", 0.2563], ["P", "1d", "1/3", "2/3", 0.5]], "relaxed_in": "r²SCAN", "before_relaxation": {"source": "a calculated one from the Open Quantum Materials Database", "space_group": "P-6m2", "cell": {"a": 3.002, "c": 11.485}, "sites": [["V", "2g", 0, 0, 0.3546], ["V", "2h", "1/3", "2/3", 0.1643], ["Si", "1a", 0, 0, 0], ["C", "2i", "2/3", "1/3", 0.2572], ["P", "1d", "1/3", "2/3", 0.5]]}}, "notes_on_the_results": {"notes": ["Through its 3 C and 3 P, V1 shares a face with 1 V, edges with 9 V, and corners with 9 V (V–C/P–V 137 to 179°). Through its 3 C, V2 shares edges with 3 V, and corners with 9 V (V–C–V 95 to 179°). That count leaves out Si.", "The formation energy is relative to bcc V, diamond Si, graphite and black P (measured enthalpies usually start from red P or else from white P, which lies higher).", "No lower state came from starting with parallel or opposed spins."]}, "run_times": {"relaxation_and_ground_state": ["The learned potential PET-OMat, first guess at the structure, which DFT may not use (8 atoms): 11 s on 4 vCPUs (AMD EPYC).", "r²SCAN single point, 11 runs: from 9 s (8 atoms, 576 k-points, light settings) to 32 s (16 atoms, 288 k-points, spin-polarised, light settings) on 4 vCPUs (AMD EPYC), summing to 3.0 min.", "r²SCAN single point, 4 runs (16 atoms, 288 k-points, spin-polarised, light settings): 11 to 17 s each on 16 vCPUs (AMD EPYC), summing to 55 s.", "r²SCAN relaxation (8 atoms, 588 k-points, 6 steps): 21 s on 4 vCPUs (AMD EPYC).", "r²SCAN single point with band energies (8 atoms, 676 k-points, bands at 216 k-points): 23 s on 4 vCPUs (AMD EPYC).", "Together these used 30 vCPU-minutes."]}}